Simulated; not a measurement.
{"formula": "LaSnTe3", "space_group": "C2/m", "property": "band gap under pressure", "method": {"name": "r²SCAN+rVV10, from cells of slightly less and more volume with the shape and atoms relaxed, at 0 K", "program": "dft", "known_error": "In our tests of r²SCAN on nine mostly stiff crystals without moments, the gap's dE/d ln V was on average 1.0 eV from the measured one and its dE/dP 7 meV per GPa, though a soft crystal's error per GPa can be many times that."}, "notes": ["The slopes leave out spin–orbit coupling, which can change them."], "caution": "The crystal's structure or ground state is in some doubt; see the notes after the results.", "structure": {"cell": {"a": 18.553, "b": 4.657, "c": 8.512, "beta": 105.06}, "sites": [["La", "4i", 0.2213, 0, 0.2481], ["Sn", "4i", 0.4577, 0, 0.2993], ["Te", "4i", 0.0336, 0, 0.1686], ["Te", "4i", 0.1611, 0, 0.5731], ["Te", "4i", 0.3375, 0, 0.0135]], "relaxed_in": "r²SCAN+rVV10", "starting_structure": "a calculated one from the Alexandria database"}, "values": {"gap_slope_with_pressure_meV_per_GPa": -144, "gap_slope_with_log_volume_eV": 4.83, "least_direct_gap_slope_with_log_volume_eV": 4.81, "hydrostatic_bulk_modulus_GPa": 33.6}, "ground_state": {"method": "r²SCAN+rVV10", "program": "dft", "energy_above_hull_meV_per_atom": 111, "band_gap_eV": 0.15, "band_gap_with_spin_orbit_eV": 0.11, "magnetic_order": "none"}, "notes_on_the_results": {"notes": ["With 1% less and more volume (steps of 0.01 in ln V), and the shape and atoms relaxed, the pressure changes by +0.35 and −0.33 GPa, which is a bulk modulus of 33.6 GPa. Each 1% of volume changes a by 0.36%, b by 0.44% and c by 0.23%, and the angles too.", "The r²SCAN+rVV10 gap changes by −48 meV when squeezed and by +48 meV when stretched, so dE/d ln V is 4.83 eV and dE/dP is −143.7 meV per GPa.", "The least direct gap changes by −49 meV when squeezed and by +47 meV when stretched, so its dE/d ln V is 4.81 eV and its dE/dP is −143.1 meV per GPa.", "The remaining notes are on the crystal's structure and ground state.", "In r²SCAN+rVV10, a gap as narrow as this crystal's is often half the real one, or less."]}, "run_times": {"this_property": ["r²SCAN+rVV10 relaxation in a fixed cell, 7 runs (10 atoms, 135 k-points): from 11 s (1 step) to 27 s (6 steps) on 16 vCPUs (AMD EPYC), summing to 2.1 min.", "r²SCAN+rVV10 single point with band energies, 3 runs (10 atoms, 80 k-points, bands at 148 k-points): 11 to 14 s each on 16 vCPUs (AMD EPYC), summing to 39 s.", "Together these used 43 vCPU-minutes."]}}